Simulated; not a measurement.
{"formula": "K3GeO3(NH2)", "space_group": "P-1", "property": "large polarons", "method": {"name": "r²SCAN, by Fröhlich's model and Feynman's solution of it, from the band masses, the Born charges and the vibrations at Γ", "program": "dft", "known_error": "In our tests on six simple semiconductors and halides, the electrons' coupling lay within 20% of the value that follows from measurements in five (listed by Devreese, arXiv:cond-mat/0004497) and was half of it in CuCl (whose measured phonon we took from memory), and holes, edges of d or f bands and compounds of Pb, Bi or Po weren't tested."}, "notes": ["Masses are in electron masses, at the polar phonons' energy from each band edge, and α is the Fröhlich coupling. The model leaves out short-range forces, which can trap a carrier whatever its α.", "Here k is in the reciprocal vectors of the cell that is given.", "The remaining notes are on the crystal's structure and ground state.", "The gap in r²SCAN is typically 20 to 30% too narrow, by our tests."], "structure": {"cell": {"a": 6.36, "b": 6.663, "c": 7.18, "alpha": 96.88, "beta": 102.04, "gamma": 91.74}, "sites": [["K", "2i", 0.1522, 0.1969, 0.4831], ["K", "2i", 0.2176, 0.5216, 0.8702], ["K", "2i", 0.2638, 0.0889, 0.0285], ["Ge", "2i", 0.2904, 0.7039, 0.3076], ["O", "2i", 0.0676, 0.8477, 0.2386], ["O", "2i", 0.2237, 0.4442, 0.2418], ["O", "2i", 0.4951, 0.2192, 0.7925], ["N", "2i", 0.356, 0.7486, 0.5821], ["H", "2i", 0.4019, 0.8976, 0.6318], ["H", "2i", 0.4866, 0.6686, 0.6344]], "relaxed_in": "r²SCAN", "starting_structure": "a calculated one from the Materials Project"}, "values": {"electron_frohlich_coupling": 2.89, "electron_polaron_binding_meV": 125, "electron_polaron_mass_m_e": 0.82, "hole_frohlich_coupling": 14.8, "hole_polaron_binding_meV": null, "hole_polaron_mass_m_e": null, "mean_longitudinal_polar_phonon_meV": 41}, "ground_state": {"method": "r²SCAN", "program": "dft", "energy_above_hull_meV_per_atom": 0, "magnetic_order": "none"}, "notes_on_the_results": {"notes": ["ε∞ is 2.64 and ε₀ is 6.70, and 1/ε∞ − 1/ε₀, as a mean over directions, is 0.230. The longitudinal polar modes that screen most lie between 21 and 94 meV. One mean stands for them only roughly.", "Electrons, at Γ: the conductivity mass is 0.45, and α uses ⟨√m⟩² = 0.44. Summed over the polar modes, α is 2.89, and with a mean phonon of 41 meV the length √(ħ/2mω) is 14.4 Å. The polaron is bound by 125 meV, and its mass is 0.82.", "Holes, at the zone-boundary point k = (0.5, 0.5, −0.5): the conductivity mass is 16, and α uses ⟨√m⟩² = 12. Summed over the polar modes, α is 14.84, and with a mean phonon of 41 meV the length √(ħ/2mω) is 2.8 Å. The polaron is bound by 1090 meV, and its mass is 16000. With the band's anisotropy, the coupling adds to the polaron's mass, to first order, as α = 17.45 would in a round band. By direction and band, the masses run from about 5.3 to 32 or more, so one mass stands for them only roughly. The polaron's binding and mass count as no value, since so strongly coupled a carrier may well trap itself and hop, which a large polaron's model doesn't describe. Many carriers would lie further from the edge than the band was followed, so the conductivity mass and the polaron's mass are rough.", "Each band within 0.12 eV of an edge is calculated out to 0.4 Å⁻¹ from it, and interpolated smoothly between the calculated directions. The conductivity mass is from the carriers' mean squared speed in those bands, by Boltzmann's weights. Their kT is set to two fifths of the phonons' energy, so that a parabolic band's current would be carried at that energy.", "For the coupling and the range of masses, a band is taken as a parabola in each direction, which understates α and the polaron's mass where it flattens further out. Where it doesn't reach the phonons' energy, the parabola is fitted where it comes nearest to that, and is rough. In the coupling, a split-off band counts by its Boltzmann factor at 300 K, or is left out if it's over 0.04 eV away and flat in some direction. A polaron's mass is the conductivity mass times the factor that Feynman's whole solution gives for the ellipsoid that best fits its band."]}, "run_times": {"this_property": ["r²SCAN DFPT Γ-point phonons, permittivity and Born charges with their ground state (20 atoms, 36 k-points, further k-points of its own for the field's response): 42 s on 16 vCPUs (AMD EPYC).", "r²SCAN single point with band energies, 2 runs (20 atoms, 36 k-points, bands at 189 k-points): 14 to 15 s each on 16 vCPUs (AMD EPYC).", "Together these used 19 vCPU-minutes."]}}